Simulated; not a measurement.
{"formula": "NiTiO3", "space_group": "R-3", "property": "shifts of the vibrations at Γ with pressure", "method": {"name": "harmonic modes at Γ, from force constants by displacements in r²SCAN+U, in cells with 2% less and more volume, with the shape and atoms relaxed, in the same magnetic order", "program": "The DFT code, with our own scripts for the modes and their slopes", "known_error": "We haven't tested a magnet's slopes against measurement, but in 14 insulators without moments, half of 62 measured slopes, all under 10 cm⁻¹ per GPa, were met within 0.4."}, "notes": ["A Grüneisen parameter is −d ln ν/d ln V, and a slope is that times the frequency over the bulk modulus, both at zero pressure and 0 K.", "Polar modes are taken at their transverse frequencies.", "In our tests, two codes' Grüneisen parameters differed by up to 0.15 for lines above 170 cm⁻¹, and mostly by up to 0.4 for those from 90 to 150, and none under 90 was compared.", "The remaining notes are on the crystal's structure and ground state.", "In our tests on oxides of divalent Mn or Ni, the gap in r²SCAN with a U was mostly too narrow, by up to 1.8 eV.", "r²SCAN+U can choose the wrong magnetic order, or give one to a crystal that really has none."], "structure": {"cell": {"a": 5.042, "c": 13.798}, "sites": [["Ni", "6c", 0, 0, 0.1496], ["Ti", "6c", 0, 0, 0.356], ["O", "18f", 0.0157, 0.7015, 0.2533]], "relaxed_in": "r²SCAN+U (U = 2.4 eV on Ni and 1.4 eV on Ti)", "starting_structure": "a measured one from the Crystallography Open Database"}, "values": {"highest_mode_slope_cm-1_per_GPa": 3.5, "highest_mode_gruneisen_parameter": 1.0, "least_gruneisen_parameter_of_modes_from_50_cm-1": 0.75, "modes": [{"frequency_cm-1": 193, "symmetry": "Ag", "allowed_in": "Raman", "gruneisen_parameter": 1.9, "slope_cm-1_per_GPa": 1.9, "kinetic_energy_and_motion": "Ni 79%, Ti 19%"}, {"frequency_cm-1": 231, "symmetry": "Eg", "allowed_in": "Raman", "gruneisen_parameter": 1.74, "slope_cm-1_per_GPa": 2.0, "kinetic_energy_and_motion": "Ni 91%"}, {"frequency_cm-1": 238, "symmetry": "Eu", "allowed_in": "infrared", "gruneisen_parameter": 2.03, "slope_cm-1_per_GPa": 2.4, "kinetic_energy_and_motion": "Ni 49%, Ti 44%"}, {"frequency_cm-1": 247, "symmetry": "Ag", "allowed_in": "Raman", "gruneisen_parameter": 0.87, "slope_cm-1_per_GPa": 1.1, "kinetic_energy_and_motion": "Ti 79%, Ni 19%"}, {"frequency_cm-1": 283, "symmetry": "Au", "allowed_in": "infrared", "gruneisen_parameter": 1.96, "slope_cm-1_per_GPa": 2.8, "kinetic_energy_and_motion": "Ni 54%, O 43%"}, {"frequency_cm-1": 293, "symmetry": "Eg", "allowed_in": "Raman", "gruneisen_parameter": 0.96, "slope_cm-1_per_GPa": 1.4, "kinetic_energy_and_motion": "O 96%"}, {"frequency_cm-1": 312, "symmetry": "Eu", "allowed_in": "infrared", "gruneisen_parameter": 2.13, "slope_cm-1_per_GPa": 3.3, "kinetic_energy_and_motion": "O 80%; stretches Ti–O"}, {"frequency_cm-1": 343, "symmetry": "Eg", "allowed_in": "Raman", "gruneisen_parameter": 1.56, "slope_cm-1_per_GPa": 2.7, "kinetic_energy_and_motion": "Ti 54%, O 42%; stretches Ti–O"}, {"frequency_cm-1": 376, "symmetry": "Au", "allowed_in": "infrared", "gruneisen_parameter": 0.75, "slope_cm-1_per_GPa": 1.4, "kinetic_energy_and_motion": "O 58%, Ti 35%"}, {"frequency_cm-1": 393, "symmetry": "Ag", "allowed_in": "Raman", "gruneisen_parameter": 1.1, "slope_cm-1_per_GPa": 2.2, "kinetic_energy_and_motion": "O 99%"}, {"frequency_cm-1": 431, "symmetry": "Eu", "allowed_in": "infrared", "gruneisen_parameter": 1.38, "slope_cm-1_per_GPa": 3.0, "kinetic_energy_and_motion": "O 94%"}, {"frequency_cm-1": 465, "symmetry": "Eg", "allowed_in": "Raman", "gruneisen_parameter": 1.17, "slope_cm-1_per_GPa": 2.7, "kinetic_energy_and_motion": "O 72%, Ti 25%"}, {"frequency_cm-1": 479, "symmetry": "Ag", "allowed_in": "Raman", "gruneisen_parameter": 1.56, "slope_cm-1_per_GPa": 3.8, "kinetic_energy_and_motion": "O 98%; stretches Ti–O"}, {"frequency_cm-1": 496, "symmetry": "Au", "allowed_in": "infrared", "gruneisen_parameter": 1.72, "slope_cm-1_per_GPa": 4.3, "kinetic_energy_and_motion": "O 73%, Ti 27%; stretches Ti–O"}, {"frequency_cm-1": 541, "symmetry": "Eu", "allowed_in": "infrared", "gruneisen_parameter": 1.67, "slope_cm-1_per_GPa": 4.5, "kinetic_energy_and_motion": "O 87%; stretches Ti–O"}, {"frequency_cm-1": 614, "symmetry": "Eg", "allowed_in": "Raman", "gruneisen_parameter": 1.52, "slope_cm-1_per_GPa": 4.7, "kinetic_energy_and_motion": "O 86%; stretches Ti–O"}, {"frequency_cm-1": 684, "symmetry": "Au", "allowed_in": "infrared", "gruneisen_parameter": 0.82, "slope_cm-1_per_GPa": 2.8, "kinetic_energy_and_motion": "O 96%; stretches Ti–O"}, {"frequency_cm-1": 706, "symmetry": "Ag", "allowed_in": "Raman", "gruneisen_parameter": 1.0, "slope_cm-1_per_GPa": 3.5, "kinetic_energy_and_motion": "O 99%; stretches Ti–O"}], "bulk_modulus_GPa": 199, "percent_change_of_axes_for_1_percent_of_volume": {"a": 0.27, "c": 0.45}}, "measured": ["The measured highest Raman-active phonon that isn't an LO mode is about 705 cm⁻¹, by Raman spectroscopy (quoted by Chen et al., Materials, 2022).", "A measured frequency includes anharmonicity, which a harmonic one leaves out, and a mode that the measurement doesn't see can lie higher."], "ground_state": {"method": "r²SCAN+U", "program": "dft", "energy_above_hull_meV_per_atom": 0, "magnetic_order": "antiferromagnetic"}, "notes_on_the_results": {"notes": ["A separate calculation of its harmonic spectrum, by frozen waves, found no imaginary mode at its own wavevectors."]}, "run_times": {"this_property": ["r²SCAN+U relaxation in a fixed cell, 5 runs (20 atoms, 242 k-points, spin-polarised): from 18 s (2 steps) to 29 s (5 steps) on 16 vCPUs (Intel Xeon), summing to 2.0 min.", "r²SCAN+U finite-difference Γ-point phonons with their ground state, 3 runs (20 atoms, 49 k-points, spin-polarised): 7.0 to 19 min each on 16 vCPUs, summing to 33 min.", "Together these used 9.4 vCPU-hours."]}}